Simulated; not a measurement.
{"formula": "La2Pd7In12", "space_group": "P-6", "property": "orbital make-up of the electronic states", "method": {"name": "r²SCAN, with Löwdin's projections of the states", "program": "our DFT code", "known_error": "In our tests on 61 crystals, our DFT code and VASP agreed within 0.05 eV on a centre and 1 point on a share nine times in ten, but another choice of orbitals often changes a share by 10 to 60% of itself, and typically moves a centre by 0.1 eV, or by 0.3 for an early metal's d and 0.7 for a metal's p."}, "notes": ["Our DFT code projects the states on free atoms' orbitals, made orthogonal by Löwdin's method, and our own script averages over energy, so counts and shares are approximate.", "A shell's centre is the mean energy of the middle 80% of its filled states, over all its element's atoms, and its marks are the means around their 10% and 90% points. Its count includes its share of the bonds, so a formally empty shell has one too.", "Energies are from the Fermi level, and states are counted down to −12 eV, or −17 for La 5d, In 5s and In 5p. A shell may have gaps between its marks, so its centre is a mean and needn't be a level. Weight in a distant band can pull a mark far out, and the centre too.", "Densities of states are of both spins, and are converged to about 5%, except beside narrow peaks and in dips. Those at the Fermi level are averaged over about 0.1 eV, so beside a steep edge they take in its tail.", "The rest of the states lies in shells that aren't named, such as most elements' outer s, or in no orbital, as between the atoms. Most metals' empty p shells aren't projected on, so their neighbours' counts and shares take in part of that weight.", "The d shell of La is wide enough to take in part of the neighbours' states, so its weight in the filled states and at the Fermi level can be too high.", "The f shell of La is empty in the free atom, so its count is mixed in from other states, and its weight in the filled states and at the Fermi level depends much on the projection.", "These states are calculated without spin–orbit coupling, which would split In 5p."], "structure": {"cell": {"a": 10.782, "c": 4.452}, "sites": [["La", "1a", 0, 0, 0], ["La", "1d", "1/3", "2/3", 0.5], ["Pd", "1e", "2/3", "1/3", 0], ["Pd", "3j", 0.0327, 0.4554, 0], ["Pd", "3k", 0.2456, 0.2311, 0.5], ["In", "3j", 0.1412, 0.7447, 0], ["In", "3j", 0.3746, 0.1942, 0], ["In", "3k", 0.0263, 0.2794, 0.5], ["In", "3k", 0.5415, 0.4198, 0.5]], "relaxed_in": "r²SCAN", "starting_structure": "a calculated one from the Alexandria database"}, "values": {"filled_shells": {"La 5d": {"electrons_per_atom": 2.0, "centre_eV": -2.24, "lower_mark_eV": -6.1, "upper_mark_eV": -0.3}, "La 4f": {"electrons_per_atom": 0.2, "centre_eV": -1.52, "lower_mark_eV": -4.2, "upper_mark_eV": -0.2}, "Pd 4d": {"electrons_per_atom": 9.3, "centre_eV": -3.36, "lower_mark_eV": -4.6, "upper_mark_eV": -2.2}, "In 5s": {"electrons_per_atom": 1.1, "centre_eV": -5.95, "lower_mark_eV": -8.8, "upper_mark_eV": -1.6}, "In 5p": {"electrons_per_atom": 2.0, "centre_eV": -3.33, "lower_mark_eV": -7.4, "upper_mark_eV": -0.6}}, "states_at_the_fermi_level_per_eV_per_atom": 0.3, "mean_states_per_eV_per_atom_in_ranges_from_the_fermi_level": {"−1.5 to 0 eV": 0.42, "−0.3 to 0 eV": 0.36, "0 to 0.3 eV": 0.33, "0 to 1.5 eV": 0.44}, "shares_at_the_fermi_level_percent": {"In 5p": 48, "La 5d": 20, "Pd 4d": 17, "In 5s": 8, "La 4f": 2, "the rest": 5}, "states_at_the_fermi_level_per_eV_per_atom_of_its_element": {"La 5d": 0.62, "La 4f": 0.076, "Pd 4d": 0.15, "In 5s": 0.04, "In 5p": 0.25}}, "ground_state": {"method": "r²SCAN", "program": "our DFT code", "energy_above_hull_meV_per_atom": 38, "magnetic_order": "none"}, "notes_on_the_results": {"notes": ["Within 1.5 eV of the Fermi level the density of states, per eV and atom and averaged over about 0.1 eV, is highest (1.78) at the upper end of that range. Within 1.5 eV of the Fermi level it is lowest (0.30) at the Fermi level."]}, "run_times": {"this_property": ["Our DFT code, r²SCAN single point with density of states (21 atoms, 128 k-points, 735-point k-mesh for the density of states): 2.5 min on 16 vCPUs (Intel Xeon)."]}}